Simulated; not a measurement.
{"formula": "CaMg2Co9", "space_group": "R-3m", "property": "magnetic ground state among collinear orders", "method": {"name": "r²SCAN", "program": "dft", "known_error": "On metals of V to Ni other than oxides and halides in our tests, it told rightly whether a magnet has a net moment or is an antiferromagnet in 82 of 96, made strong magnets' net moments 14% too large on average, and gave moments to 13 of 22 that have no magnetic order. Its competing phases and elements may have used any of our builds. Put on one zero, their energies agreed within 0.13 meV per atom in nine of ten, but about one magnetic run in fifty ended in another state."}, "notes": ["The moments are spins alone, and a site's is that within a sphere whose radius is about 0.4 of its atom's shortest bond.", "A label such as Co1 counts that element's sites, in the structure's order.", "Moments that are too large can reverse the polarisation's sign, as they do in iron.", "r²SCAN puts the magnetic metals Cr, Fe and Co too low in energy beside many of their compounds, so one that has been made can seem unstable, most of all where that element is among its competing phases.", "In our tests r²SCAN made most magnetic metals' net moments too large, a few by over half. A weak moment can be several times too large, and even a large one may not be real."], "caution": "Some of these results are doubtful; see the notes after them.", "values": {"magnetic_order": "ferromagnetic", "kind_of_order_is_decided_in_this_method": true, "net_moment_μB_per_formula_unit": 14.84, "magnetisation_T": 1.06, "site_moments_μB": {"Ca": -0.13, "Mg": -0.11, "Co1": 1.83, "Co2": 1.95, "Co3": 1.85}, "spin_polarisation_at_fermi_level_percent": -60, "list_of_orders": [{"order": "parallel spins", "energy_meV_per_magnetic_atom": 0}, {"order": "spins opposed in none of the Co1–Co3 pairs at 2.40 Å, all of the Co2–Co3 pairs at 2.41 Å and none at 2.43 Å", "energy_meV_per_magnetic_atom": 138}, {"order": "spins opposed in none of the Co1–Co3 pairs at 2.40 Å, none of the Co2–Co3 pairs at 2.41 Å and all at 2.43 Å", "energy_meV_per_magnetic_atom": 142}, {"order": "spins opposed in all of the Co1–Co3 pairs at 2.40 Å, all of the Co2–Co3 pairs at 2.41 Å and all at 2.43 Å (1.4 to 1.7 μB on Co)", "energy_meV_per_magnetic_atom": 306}]}, "structure": {"cell": {"a": 4.923, "c": 23.245}, "sites": [["Ca", "3a", 0, 0, 0], ["Mg", "6c", 0, 0, 0.1448], ["Co", "3b", 0, 0, 0.5], ["Co", "6c", 0, 0, 0.3343], ["Co", "18h", 0.165, 0.835, 0.2492]], "relaxed_in": "r²SCAN", "starting_structure": "a guess, made by putting other elements into another crystal's structure, and relaxing or resizing it with learned potentials"}, "ground_state": {"method": "r²SCAN", "program": "dft", "energy_above_hull_meV_per_atom": 86}, "notes_on_the_results": {"notes": ["By their coarse meshes of k-points, the list's energies can be several meV off.", "The polarisation is averaged over about 0.1 eV, and is negative since it favours the minority spin.", "This is the lowest state found from 14 collinear starts. The list's distances and energies, per Co, are from rougher runs with fewer k-points, on the structure relaxed from parallel spins. With the two compared states relaxed and with the full k-points, the best other state lies 119 meV per Co higher. The list leaves out further states, from +177 up."]}}